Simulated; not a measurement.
{"formula": "Sr2(CN2)Br2", "space_group": "C2/m", "property": "relaxed structure and formation energy", "method": {"name": "r²SCAN", "program": "dft", "known_error": "On compounds other than oxides and halides in our tests, it missed measured formation enthalpies by 0.06 eV per atom and volumes by 1.6% on average. Its competing phases and elements may have used any of our builds. Put on one zero, their energies agreed within 0.13 meV per atom in nine of ten, but about one magnetic run in fifty ended in another state."}, "notes": ["A learned potential took the relaxation's first steps, and DFT finished it. No distortion of lower symmetry was looked for, except any that an order of spins or orbitals brings, so the crystal may be unstable against one.", "The hull is built from a list of measured and predicted phases of these elements, in the same method. Most of those were relaxed by a learned potential and then loosely by DFT, which in a few left the potential's cell as it was.", "Our list of phases has no other structure of this formula, so none was compared.", "The gap in r²SCAN is typically 20 to 30% too narrow, by our tests."], "values": {"formation_energy_eV_per_atom": -1.634, "energy_above_hull_meV_per_atom": 0, "cohesive_energy_eV_per_atom": 4.98, "band_gap_eV": 4.56, "gap_is_direct": false, "least_direct_gap_eV": 4.99, "density_g_per_cm3": 3.86, "volume_Å3_per_atom": 23.08, "magnetic_order": "none", "dimensions_of_bonding": 3, "is_polar": false, "nearest_neighbours_Å": {"C–N": 1.23, "Sr–N": 2.64, "Sr–Br": 3.13}, "neighbours": {"Sr": "3 N (2 at 2.64 and 1 at 2.65 Å) and 4 Br (3 at 3.13 and 1 at 3.27 Å)", "C": "2 N at 1.23 Å (180° apart)", "N": "1 C at 1.23 Å and 3 Sr (2 at 2.64 and 1 at 2.65 Å)", "Br": "4 Sr (3 at 3.13 and 1 at 3.27 Å)"}, "shortest_distances_of_other_pairs_Å": {"Sr–C": 3.36, "Sr–Sr": 3.98}, "lowest_mixture_of_other_formulas": [{"formula": "SrCN2", "space_group": "Pnma", "share_of_atoms": 0.571, "formation_energy_eV_per_atom": -0.982, "structure_is_from": "the Materials Project"}, {"formula": "SrBr2", "space_group": "Pnma", "share_of_atoms": 0.429, "formation_energy_eV_per_atom": -2.42, "structure_is_from": "the Materials Project"}], "energy_above_that_mixture_meV_per_atom": -35}, "structure": {"cell": {"a": 9.942, "b": 4.347, "c": 7.534, "beta": 97.22}, "sites": [["Sr", "4i", 0.3187, 0, 0.2138], ["C", "2a", 0, 0, 0], ["N", "4i", 0.114, 0, 0.9526], ["Br", "4i", 0.3706, 0, 0.6507]], "relaxed_in": "r²SCAN", "before_relaxation": {"source": "a calculated one, made by putting other elements into a structure from the Materials Project or the Crystallography Open Database and relaxing it with the learned potential PET-OMat", "space_group": "C2/m", "cell": {"a": 9.983, "b": 4.36, "c": 7.672, "beta": 96.59}, "sites": [["Sr", "4i", 0.3173, 0, 0.2139], ["C", "2a", 0, 0, 0], ["N", "4i", 0.1152, 0, 0.9541], ["Br", "4i", 0.3712, 0, 0.6479]]}}, "notes_on_the_results": {"notes": ["Through its 3 N and 4 Br, Sr shares edges with 7 Sr, and corners with 4 Sr. That count leaves out C.", "The formation energy is relative to fcc Sr (ferromagnetic in r²SCAN, unlike the real metal; the moments lower that metal by about 8 meV per Sr atom), graphite, N₂ molecules and solid Br₂.", "The relaxed crystal is itself among the listed phases, one from OQMD.", "No moments survive from a start with parallel spins.", "The band gap is indirect, from the zone-boundary point k = (1, 0, −0.5) to Γ. The least direct gap lies at the zone-boundary point k = (1, 0, 0). Here k is in the reciprocal axes of the conventional cell."]}, "run_times": {"relaxation_and_ground_state": ["r²SCAN single point, 2 runs (7 atoms): 6 s (60 k-points, spin-polarised) and 6 s (240 k-points) on 4 vCPUs (Intel Xeon 6975P-C).", "r²SCAN relaxation (7 atoms, 60 k-points, 4 steps): 6 s on 4 vCPUs (Intel Xeon 6975P-C).", "r²SCAN single point with band energies (7 atoms, 60 k-points, bands at 126 k-points): 8 s on 16 vCPUs (Intel Xeon).", "r²SCAN single point with band energies (7 atoms, 60 k-points, bands at 26 k-points): 5 s on 4 vCPUs (AMD EPYC 9R45).", "Together these used 3.7 vCPU-minutes."]}}